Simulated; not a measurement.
{"formula": "RhPdPt2", "space_group": "P4/mmm", "property": "magnetocrystalline anisotropy and orbital moments", "method": {"name": "r²SCAN with spin–orbit coupling, in the projected form, by second variation, summed by tetrahedra, without the spins' canting", "program": "dft", "known_error": "On 20 ferromagnetic metals in our tests, given their measured structures and orders, it had the measured easy direction for 16 and the anisotropy constant within a factor of two for 10, but another order can reverse its sign. r²SCAN has no unique form for spins that can tilt. On 60 random magnets with small cells, in the DFT code but with smearing, older PAW data and coarser k-meshes, the spin–orbit part in its multicollinear form, which we trust less, differed from the projected form's by a median of 21%, and had the other sign for 6."}, "notes": ["The anisotropy field is 2K/M, the magnetic hardness is √(K/μ₀M²), and the bound on the energy product is for a coercivity as large as that field.", "With so heavy an element, second variation can be a third off a self-consistent result.", "The anisotropy is for 0 K, and includes the dipolar energy. We haven't tested the orbital moments against measurements.", "The remaining notes are on the crystal's structure and ground state.", "The magnetic orders were compared without spin–orbit coupling, which is strong on Rh, and can change which is lowest.", "r²SCAN can give a metal moments that are too large, or that the real one lacks, and can choose the wrong order."], "values": {"anisotropy_constant_MJ_per_m3": 7.18, "anisotropy_energy_meV_per_magnetic_atom": 1.3, "easy_axis": "c", "direction_is_clear_of_the_k_point_error": true, "anisotropy_field_T": 46, "magnetic_hardness_parameter": 7.57, "bound_on_the_energy_product_kJ_per_m3": 31, "spin_magnetisation_T": 0.4, "orbital_moments_μB": {"spins along c": {"Rh": 0.097, "Pd": 0.002, "Pt": 0.088}, "spins along a": {"Rh": 0.075, "Pd": -0.01, "Pt": 0.096}}}, "structure": {"cell": {"a": 3.902, "c": 3.902}, "sites": [["Rh", "1a", 0, 0, 0], ["Pd", "1c", 0.5, 0.5, 0], ["Pt", "2e", 0, 0.5, 0.5]], "relaxed_in": "r²SCAN", "starting_structure": "a calculated one from the Alexandria database"}, "ground_state": {"method": "r²SCAN", "program": "dft", "energy_above_hull_meV_per_atom": 34, "magnetic_order": "ferromagnetic"}, "notes_on_the_results": {"notes": ["Spin–orbit coupling is added to the collinear state by second variation. In r²SCAN the spin moments within atomic spheres are Rh 0.84, Pd 0.50, Pt 0.37 μB. The magnetic atoms are taken to be those of Rh and Pd.", "The easy axis is c. Spins at right angles to it, along a, cost 1.33 meV per magnetic atom more, so K = 7.18 MJ/m³, to within about 0.29 from the k-points and how they are summed.", "In meV per magnetic atom, the energy along a less that along c is made of +1.22 from spin–orbit coupling in second variation with smearing, +0.11 from removing the smearing and +0.00 from the dipolar fields between the atoms (without a sample's shape). Half the change in each element's spin–orbit energy is Rh −0.58, Pd +0.00, Pt +1.48. That splits what two elements cause together equally between them, and would add up to the first part if second order were exact.", "Orbital moments are means over a site's atoms, projected on orthogonalised (Löwdin) atomic orbitals, in second variation, and positive where parallel to the atom's spin.", "The dipolar part is summed over the spin density of the run without spin–orbit coupling. It leaves out each atom's field on itself, taking an atom to be all the points that lie nearest to it.", "In its projected form, r²SCAN sees the spin density only along the direction that is being tested, so a tilt of the spins away from that direction has no exchange field. Symmetry lets the spins cant when they lie along some of these directions. The projected form leaves out the energy of that canting, which can exceed the whole anisotropy, and reverse its sign.", "The finest k-mesh has 18,522 points. The directions' energies are summed on it by tetrahedra, which have no smearing but converge more slowly with the k-mesh. The density, the spin and orbital moments and the elements' shares have a Gaussian smearing of 0.1 eV. The PAW data and the cutoff, of 627 eV, are the defaults of the DFT code."]}, "run_times": {"this_property": ["r²SCAN single point (4 atoms, 686 k-points, spin-polarised): 28 s on 4 vCPUs (Intel Xeon).", "NumPy and SciPy, dipolar sum over the spin density: 2 s on 4 vCPUs (Intel Xeon).", "r²SCAN single point with force-theorem magnetic anisotropy, continued from the converged state, 2 runs (4 atoms, 686 k-points, spin-polarised): 2.8 min (5,488-point k-mesh for the non-self-consistent bands) and 5.9 min (18,522-point k-mesh for the non-self-consistent bands) on 4 vCPUs (Intel Xeon).", "Together these used 37 vCPU-minutes."]}}